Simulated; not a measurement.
{"formula": "CoSi", "space_group": "P2_13", "property": "the formation energy and the cohesive energy", "method": {"name": "the RPA on formation and cohesion, starting from the crystal as relaxed in r²SCAN", "program": "VASP 6.6.1", "as_run": ["VASP calculated the energy by the RPA, with exact exchange, on r²SCAN's orbitals, for the structure that r²SCAN relaxed, and moved no atom."], "by_quantity": ["formation energy: RPA; from ferromagnetic hcp Co", "cohesive energy: RPA"], "in_general": "Exact exchange plus correlation in the random-phase approximation (RPA), on r²SCAN's orbitals, for the relaxed crystal, its elements and most free atoms, without vibrations. It takes metals and magnets. In our tests it missed 41 measured formation enthalpies by 0.05 eV per atom on average, and r²SCAN by 0.07. Twelve light insulators' cohesive energies were 0.1 to 0.4 eV per atom below the measurements in Goldzak et al. (2022). VASP gives the exchange and correlation energies. In a second check, our DFT code repeats them for the crystal and most elements, but no free atom. Our own scripts combine and extrapolate runs with several cutoffs, k-meshes, boxes and frozen cores.", "caveats": ["The error is judged from the changes with the k-mesh and from tests against a second program. The cohesive energy's error also has an allowance for the free atoms, which is largest, and partly a guess, for an open d shell. Both errors leave out the RPA's own error.", "The RPA's orbitals, r²SCAN's and not PBEsol's, were chosen here partly because they matched measured energies and volumes slightly better, in tests that may have included this crystal."]}, "notes": ["VASP calculated the energy by the RPA, with exact exchange, on r²SCAN's orbitals, for the structure that r²SCAN relaxed, and moved no atom.", "The exact exchange has a correction for the frozen outer core of Si, from separate runs with and without those shells in the valence.", "The error is judged from the changes with the k-mesh and from tests against a second program. The cohesive energy's error also has an allowance for the free atoms, which is largest, and partly a guess, for an open d shell. Both errors leave out the RPA's own error. Between two forms of one formula the elements cancel, which usually leaves an error of 0.01 to 0.025 eV per atom. The calculations went as far as 64 k-points for CoSi, with reduced cutoffs on the finest mesh."], "structure": {"cell": {"a": 4.383}, "sites": [["Co", "4a", 0.1043, 0.1043, 0.1043], ["Si", "4a", 0.4064, 0.4064, 0.4064]], "relaxed_in": "r²SCAN", "starting_structure": "a measured one from the Crystallography Open Database"}, "values": {"formation_energy_by_the_RPA_in_eV_per_atom": "-0.47 (from ferromagnetic hcp Co)", "cohesive_energy_by_the_RPA_in_eV_per_atom": 4.81}, "notes_on_the_results": {"notes": ["Formation energy by the RPA: −0.47 ± 0.04 eV per atom, from ferromagnetic hcp Co (space group P6_3/mmc) and Si (space group Fd-3m), whose energies were found beforehand. r²SCAN makes the moments of metallic Co too large, so the magnetic part of its energy is the RPA's on PBEsol's orbitals, which in VASP raises the metal's energy by 0.09 eV for each Co atom. Solid Co and Si are as r²SCAN+rVV10 relaxed them.", "r²SCAN itself gives a formation energy of −0.479 eV per atom, from ferromagnetic fcc Co (space group Fm-3m, lower in r²SCAN than its usual form). From the RPA's forms of the elements it would give about −0.49.", "Cohesive energy by the RPA: 4.81 ± 0.31 eV per atom, from free atoms, without zero-point motion. For comparison, it gives 4.2 ± 0.6 for ferromagnetic hcp Co and 4.46 for Si, in eV per atom.", "r²SCAN itself gives a cohesive energy of 5.18 eV per atom. On the same structure as the RPA, exact exchange alone gives −2.7 eV per atom, so that without correlation the crystal wouldn't be bound."], "on_the_method": {"uncertainty_of_the_calculation": {"formation energy": "0.04 eV per atom", "cohesive energy": "0.31 eV per atom"}}}, "run_times": {"this_calculation": ["Choice of k-meshes: 1 s on 4 vCPUs (AMD EPYC).", "VASP, r²SCAN ground state (8 atoms, 18×18×18 k-mesh): 5.9 min on 16 vCPUs (AMD EPYC).", "VASP, RPA@r²SCAN total energy with its ground state (8 atoms, 2×2×2 k-mesh, 460 eV cutoff, all bands, 307 eV response cutoff): 10 min on 16 vCPUs (Intel Xeon).", "VASP, EXX@r²SCAN energy with its ground state, 2 runs (8 atoms, 2×2×2 k-mesh): 29 to 30 s each on 16 vCPUs.", "VASP, RPA@r²SCAN total energy at reduced cutoffs with its ground state, 2 runs (8 atoms, 380 eV cutoff, bands to 220 eV, 150 eV response cutoff): 66 s (2×2×2 k-mesh) and 4.2 min (3×3×3 k-mesh) on 16 vCPUs.", "VASP, RPA@r²SCAN total energy at reduced cutoffs with its ground state (8 atoms, 4×4×4 k-mesh, 380 eV cutoff, bands to 220 eV, 150 eV response cutoff): 8.2 min on 32 vCPUs (AMD EPYC).", "Together these used 10 vCPU-hours."]}}